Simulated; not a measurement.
{"material": "amorphous SiO₂/largely crystalline HfO₂ with an oxide layer of 50% Pa and 50% Ti, at 3.6×10¹⁴ cations/cm²", "family": "thinner and thicker dipole layers between amorphous silica and largely crystalline hafnia", "design": {"dopant": "Pa", "codopant": "Ti", "share": 50, "cations": 4}, "added_cations_1e14_per_cm2": {"Pa": 1.81, "Ti": 1.81}, "method": "Learned potentials made this structure. NEP89 quenched the two films, and PET-MAD relaxed them, and then, with every mass set to 25 u, melted the middle of the stack at 5000 K, held it at 3200 K for 4.5 ps, cooled it to 1400 K in 9 ps and then to 100 K, and relaxed it. r²SCAN at 500 eV (PAW, Γ point, dipole correction) then relaxed it for up to 12 steps, towards 0.12 eV/Å. Atoms tagged 0 stayed where the potentials put them, and those tagged 2 moved as one body. The undoped stacks' and crystalline oxides' values were calculated beforehand in the DFT code, with the same PAW files. A threshold shift is the vacuum step of a blank, which is the same stack with a layer of HfO₂, less this stack's. The blank's layer has as many cations as this one. What HSE06 adds to the blank is taken from a blank with eight. No cell was tested for whether bonds still join the silica to the hafnia.", "check_against_measurements": "At this dose the method failed its check. With La, Al and Y, mean shifts from the blank were 0.165 V off, where predicting no shift gives 0.166, though the three came out in the measured order. From the stack with no layer, which wasn't the check's zero, they were 0.05 V off. The measured values were interpolated or scaled from other doses, and the other elements and quantities are unchecked at this one. No measured shift was compared for Pa. Measured with Ti alone, in other stacks: about +0.25 V for 1 nm of its oxide (Maeng et al., Applied Physics Letters 96, 082905, 2010).", "limits": "There is no silicon channel, gate metal or fixed charge, and the layer was put at the interface by hand. The potentials have no explicit long-range electrostatics. PET-MAD's energies favour large dipoles more than r²SCAN's do, so it probably exaggerates differences between layers. The slab's free faces can set its gap. The melt's height is fixed by an assumed volume for each oxide, which the added thickness mostly repeats.", "note": "This is one small glass. Its step scatters from glass to glass by 0.6 to 1.2 V, depending on the layer, so only the mean of many is a prediction. A state's shares are as the DFT code divides it among the atoms, and another division would give other shares.", "zero_of_the_shifts": "The blank only adds HfO₂ to HfO₂, which should shift nothing, yet its vacuum step lies 0.21 ± 0.05 V from that of the stack with no layer, for an unknown cause. So the zero of these shifts is unsure by about that much, and those from the blank were mostly more negative than the measured ones. This layer's mean shift is negative from the blank and positive from the stack with no layer, so the calculation doesn't show which way it moves a threshold.", "threshold_shift_of_all_cells_V": {"mean": -0.113, "standard_error": 0.058, "cells": 128, "mean_from_the_stack_with_no_layer": 0.1}, "r2SCAN": {"vacuum_step_hafnia_less_silica_eV": -1.565, "slab_gap_eV": 2.937, "highest_filled_state_shares": {"Si": 0.01, "O": 0.94, "Hf": 0.04, "Ti": 0.0, "Pa": 0.01}, "lowest_empty_state_shares": {"Si": 0.0, "O": 0.1, "Hf": 0.01, "Ti": 0.01, "Pa": 0.88}, "threshold_shift_V": -0.298, "largest_force_left_eV_per_angstrom": 0.058, "dopants": {"Pa": {"effective_coordination_number": 5.74, "oxygen_bond_angstrom": 2.205, "share_of_its_oxygens_on_Si": 0.25, "share_of_its_oxygens_on_Hf": 0.75}, "Ti": {"effective_coordination_number": 3.91, "oxygen_bond_angstrom": 1.837, "share_of_its_oxygens_on_Si": 0.12, "share_of_its_oxygens_on_Hf": 0.88}}, "Si_O_Si_bridges": 43, "oxygens_on_one_Si": 10, "O_O_bonds": 0}, "structure_from_the_learned_potentials": {"cell_angstrom": [10.5, 10.5, 28.0], "elements": "Si O Si O O O O O O Si O O O O Si Si O Si O Si O O O O Si O Si Si O O Si O O Si Si Si O O O Si O Si O O O Si Si Si Si O O O O O O O O O O O Si Si O O Si O O Si O O O O Hf O O O O O O O O O O O Hf Hf Hf O Hf O O O O O Hf Hf O O Hf O Hf O O O Hf O O O O Hf Hf O O Hf O O O O Hf Hf O O Hf Hf O O Hf O O Hf O O O Hf Hf O O O Hf O Hf O Hf O O O O O O Ti O O O Ti O Pa Pa", "tags": "1110101011001010111000011000011000001001101011011110011011100010000111001111212221121112122211122121222212112221222121112112111221111221122122221111111111111", "positions_angstrom": [[5.262, 9.032, 11.523], [0.048, 0.797, 10.333], [4.635, 7.472, 13.919], [9.895, 1.526, 6.196], [3.4, 2.041, 12.558], [2.95, 8.216, 5.474], [4.846, 7.718, 12.332], [3.954, 6.67, 8.899], [9.436, 3.167, 14.868], [0.102, 0.479, 11.928], [7.539, 0.433, 5.427], [5.524, 9.154, 5.399], [1.04, 6.872, 11.992], [8.316, 4.594, 7.84], [8.086, 9.198, 11.414], [4.426, 3.384, 8.722], [3.284, 4.573, 14.903], [6.957, 5.303, 8.554], [1.913, 2.509, 10.444], [0.412, 2.685, 6.739], [1.203, 8.597, 7.385], [1.874, 0.763, 8.363], [1.94, 2.366, 6.323], [7.194, 5.441, 10.138], [8.297, 5.965, 11.179], [10.326, 4.081, 6.174], [7.068, 9.426, 5.869], [8.041, 10.284, 8.469], [0.317, 2.795, 8.368], [6.362, 6.8, 8.088], [3.14, 0.437, 12.792], [9.375, 7.399, 7.419], [2.1, 6.208, 6.968], [9.219, 7.242, 5.802], [4.06, 9.236, 6.128], [2.875, 1.327, 7.173], [1.602, 0.016, 12.385], [3.12, 4.274, 8.393], [8.546, 5.795, 5.477], [10.432, 1.996, 14.369], [6.687, 9.568, 12.138], [1.636, 7.568, 6.195], [8.161, 7.599, 11.31], [5.764, 4.244, 8.368], [5.816, 0.615, 16.821], [3.165, 3.055, 11.303], [8.265, 1.59, 6.304], [5.092, 7.765, 8.613], [0.494, 6.694, 10.49], [4.452, 3.038, 10.308], [7.91, 10.024, 10.03], [0.289, 7.352, 5.269], [3.415, 0.221, 6.13], [9.732, 5.7, 10.501], [5.449, 8.596, 9.969], [9.588, 9.929, 8.133], [1.42, 2.693, 14.525], [4.126, 10.153, 11.777], [9.438, 9.751, 12.262], [7.849, 1.303, 7.883], [10.303, 8.498, 8.183], [2.657, 5.803, 8.443], [1.54, 5.952, 9.545], [7.112, 9.356, 7.501], [8.732, 4.411, 6.296], [4.313, 8.902, 7.68], [8.168, 8.371, 5.268], [1.009, 1.715, 9.381], [3.027, 7.346, 14.157], [0.064, 8.093, 9.737], [4.19, 2.051, 7.819], [7.878, 3.098, 5.803], [4.227, 9.754, 16.295], [7.573, 5.837, 19.075], [0.363, 5.309, 14.819], [5.118, 3.003, 15.296], [0.641, 4.278, 22.731], [7.805, 8.21, 18.295], [4.142, 4.279, 22.732], [0.642, 9.528, 22.732], [9.394, 1.869, 20.722], [7.224, 4.635, 15.427], [4.049, 0.943, 19.084], [7.642, 9.527, 22.731], [8.842, 5.164, 14.377], [5.821, 1.674, 18.576], [5.863, 7.1, 18.547], [4.144, 9.527, 22.732], [2.206, 7.199, 18.434], [5.893, 9.845, 20.912], [5.891, 1.872, 20.722], [9.394, 9.844, 20.911], [9.317, 5.716, 17.045], [9.342, 10.446, 17.407], [2.237, 1.857, 18.521], [2.392, 8.377, 22.302], [4.139, 7.087, 22.669], [2.772, 0.762, 16.712], [9.393, 3.128, 22.304], [8.232, 5.112, 12.529], [4.143, 5.712, 21.201], [7.645, 4.278, 22.732], [7.645, 7.086, 22.672], [4.144, 1.838, 22.679], [9.613, 1.615, 18.557], [2.392, 4.596, 20.913], [1.939, 5.912, 16.968], [2.756, 3.281, 17.147], [9.394, 4.592, 20.909], [5.893, 3.127, 22.305], [9.394, 8.376, 22.303], [7.582, 0.738, 18.988], [0.643, 7.086, 22.676], [4.144, 0.465, 21.206], [2.387, 7.123, 20.718], [4.043, 6.428, 19.058], [0.644, 1.837, 22.678], [8.981, 7.192, 14.128], [9.474, 7.092, 18.577], [0.78, 10.062, 16.776], [2.394, 1.875, 20.724], [8.783, 3.154, 17.708], [7.488, 4.591, 17.432], [2.393, 3.129, 22.306], [0.735, 3.269, 18.929], [0.827, 0.474, 19.093], [3.23, 2.377, 15.317], [5.894, 4.595, 20.914], [5.894, 7.12, 20.72], [7.432, 9.808, 17.165], [10.442, 0.435, 14.903], [5.458, 8.816, 17.663], [7.979, 9.384, 15.354], [7.644, 0.462, 21.204], [0.642, 5.714, 21.202], [0.545, 1.795, 17.039], [0.302, 8.558, 15.542], [7.643, 1.836, 22.674], [0.644, 0.464, 21.205], [0.62, 5.937, 19.116], [7.645, 5.711, 21.202], [9.396, 7.12, 20.72], [5.893, 8.377, 22.302], [2.394, 9.848, 20.915], [5.361, 6.04, 14.116], [5.1, 8.647, 14.904], [2.707, 8.768, 17.177], [3.482, 0.363, 14.386], [0.423, 8.379, 18.225], [5.217, 4.81, 15.43], [5.722, 5.861, 16.989], [10.149, 1.78, 12.75], [2.857, 4.494, 11.926], [9.452, 8.876, 14.442], [5.972, 3.492, 18.117], [2.003, 5.631, 13.534], [0.689, 4.278, 17.023]]}, "structure_after_r2SCAN": {"cell_angstrom": [10.5, 10.5, 28.0], "elements": "Si O Si O O O O O O Si O O O O Si Si O Si O Si O O O O Si O Si Si O O Si O O Si Si Si O O O Si O Si O O O Si Si Si Si O O O O O O O O O O O Si Si O O Si O O Si O O O O Hf O O O O O O O O O O O Hf Hf Hf O Hf O O O O O Hf Hf O O Hf O Hf O O O Hf O O O O Hf Hf O O Hf O O O O Hf Hf O O Hf Hf O O Hf O O Hf O O O Hf Hf O O O Hf O Hf O Hf O O O O O O Ti O O O Ti O Pa Pa", "tags": "1110101011001010111000011000011000001001101011011110011011100010000111001111212221121112122211122121222212112221222121112112111221111221122122221111111111111", "positions_angstrom": [[5.168, 9.048, 11.517], [-0.014, 0.8, 10.308], [4.378, 7.439, 13.854], [9.895, 1.526, 6.196], [3.313, 2.055, 12.564], [2.95, 8.216, 5.474], [4.701, 7.743, 12.302], [3.954, 6.67, 8.899], [9.198, 3.206, 14.855], [-0.021, 0.499, 11.906], [7.539, 0.433, 5.427], [5.524, 9.154, 5.399], [0.851, 6.773, 11.99], [8.316, 4.594, 7.84], [7.995, 9.189, 11.384], [4.426, 3.384, 8.722], [3.047, 4.547, 14.864], [6.95, 5.304, 8.549], [1.878, 2.483, 10.444], [0.412, 2.685, 6.739], [1.203, 8.597, 7.385], [1.874, 0.763, 8.363], [1.94, 2.366, 6.323], [7.122, 5.422, 10.143], [8.253, 5.965, 11.136], [10.326, 4.081, 6.174], [7.068, 9.426, 5.869], [8.041, 10.284, 8.469], [0.317, 2.795, 8.368], [6.362, 6.811, 8.092], [3.019, 0.456, 12.776], [9.375, 7.399, 7.419], [2.1, 6.208, 6.968], [9.219, 7.242, 5.802], [4.06, 9.236, 6.128], [2.875, 1.327, 7.173], [1.476, 0.052, 12.382], [3.12, 4.274, 8.393], [8.546, 5.795, 5.477], [10.186, 2.042, 14.325], [6.605, 9.543, 12.135], [1.636, 7.568, 6.195], [8.115, 7.598, 11.252], [5.764, 4.244, 8.368], [5.422, 0.615, 16.777], [3.124, 3.055, 11.285], [8.265, 1.59, 6.304], [5.085, 7.768, 8.615], [0.424, 6.658, 10.441], [4.424, 3.033, 10.312], [7.851, 10.039, 10.022], [0.289, 7.352, 5.269], [3.415, 0.221, 6.13], [9.646, 5.688, 10.374], [5.4, 8.619, 9.97], [9.588, 9.929, 8.133], [1.178, 2.75, 14.446], [4.032, 10.176, 11.781], [9.327, 9.764, 12.243], [7.849, 1.303, 7.883], [10.303, 8.498, 8.183], [2.657, 5.803, 8.443], [1.537, 5.951, 9.549], [7.112, 9.356, 7.501], [8.732, 4.411, 6.296], [4.313, 8.902, 7.68], [8.168, 8.371, 5.268], [0.981, 1.698, 9.371], [2.77, 7.243, 13.998], [0.052, 8.088, 9.734], [4.19, 2.051, 7.819], [7.878, 3.098, 5.803], [3.851, 9.731, 16.256], [7.2, 5.867, 19.011], [0.1, 5.353, 14.785], [4.838, 2.973, 15.345], [0.233, 4.298, 22.667], [7.429, 8.229, 18.185], [3.735, 4.298, 22.667], [0.234, 9.547, 22.667], [8.986, 1.889, 20.658], [6.931, 4.626, 15.37], [3.658, 0.938, 19.034], [7.234, 9.546, 22.666], [8.589, 5.261, 14.414], [5.435, 1.673, 18.52], [5.479, 7.106, 18.487], [3.736, 9.547, 22.667], [1.82, 7.198, 18.366], [5.485, 9.864, 20.847], [5.483, 1.891, 20.658], [8.986, 9.864, 20.846], [8.935, 5.801, 16.902], [8.957, 10.513, 17.33], [1.864, 1.861, 18.482], [1.984, 8.396, 22.238], [3.731, 7.107, 22.605], [2.383, 0.736, 16.662], [8.986, 3.147, 22.24], [8.222, 5.144, 12.509], [3.735, 5.732, 21.137], [7.237, 4.297, 22.668], [7.237, 7.105, 22.608], [3.736, 1.857, 22.614], [9.232, 1.657, 18.502], [1.984, 4.616, 20.849], [1.627, 5.864, 16.944], [2.417, 3.264, 17.125], [8.986, 4.611, 20.845], [5.485, 3.146, 22.241], [8.986, 8.396, 22.238], [7.2, 0.773, 18.924], [0.235, 7.105, 22.611], [3.736, 0.485, 21.142], [1.979, 7.142, 20.654], [3.658, 6.433, 18.995], [0.236, 1.856, 22.613], [8.614, 7.274, 14.092], [9.087, 7.126, 18.497], [0.412, 10.104, 16.744], [1.987, 1.894, 20.659], [8.568, 3.292, 17.674], [7.166, 4.623, 17.371], [1.985, 3.148, 22.242], [0.399, 3.275, 18.912], [0.421, 0.491, 19.031], [2.95, 2.379, 15.319], [5.486, 4.614, 20.849], [5.486, 7.14, 20.655], [7.062, 9.842, 17.085], [10.188, 0.484, 14.86], [5.076, 8.82, 17.63], [7.612, 9.476, 15.269], [7.236, 0.482, 21.14], [0.234, 5.734, 21.138], [0.186, 1.846, 16.991], [-0.1, 8.594, 15.55], [7.235, 1.855, 22.609], [0.236, 0.484, 21.141], [0.201, 5.92, 19.016], [7.237, 5.731, 21.138], [8.988, 7.139, 20.656], [5.485, 8.397, 22.237], [1.986, 9.868, 20.85], [5.11, 6.011, 14.048], [4.752, 8.59, 14.902], [2.326, 8.742, 17.122], [3.274, 0.373, 14.382], [0.043, 8.405, 18.204], [4.941, 4.794, 15.378], [5.378, 5.853, 16.925], [9.967, 1.804, 12.696], [2.77, 4.493, 11.898], [9.105, 8.95, 14.405], [5.728, 3.48, 18.105], [1.754, 5.501, 13.488], [0.309, 4.283, 17.018]]}, "run_times": ["melt and quench of 2 cells with the learned potential PET-MAD, 64 runs (157 atoms): 2,881 to 5,072 s each on 4 vCPUs (AMD EPYC, Intel Xeon).", "r²SCAN relaxation, 128 runs (157 atoms): 194 to 1,286 s each on 16 vCPUs (AMD EPYC, Intel Xeon).", "HSE06 single point, 4 runs (157 atoms): 409 to 692 s each on 16 vCPUs (AMD EPYC)."]}